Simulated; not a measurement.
{"material": "amorphous SiO₂/largely crystalline HfO₂ with an oxide layer of 75% Te and 25% Zr", "family": "dipole layers between amorphous silica and largely crystalline hafnia", "design": {"dopant": "Te", "codopant": "Zr", "share": 25}, "added_cations_1e14_per_cm2": {"Te": 5.44, "Zr": 1.81}, "method": "Learned potentials made this structure. NEP89 quenched the two films, and PET-MAD relaxed them, and then, with every mass set to 25 u, melted the middle of the stack at 5000 K, held it at 3200 K for 4.5 ps, cooled it to 1400 K in 9 ps and then to 100 K, and relaxed it. r²SCAN at 500 eV (PAW, Γ point, dipole correction) then relaxed it for up to 12 steps, towards 0.12 eV/Å. Atoms tagged 0 stayed where the potentials put them, and those tagged 2 moved as one body. The undoped stacks' and crystalline oxides' values were calculated beforehand in the DFT code, with the same PAW files. A threshold shift is the vacuum step of a blank, which is the same stack with a layer of HfO₂, less this stack's.", "check_against_measurements": "This method missed its check: for six elements, differences between mean shifts were 0.32 V off, where 0.25 was allowed and predicting no change gives 0.44. That supports a large change's direction, and not its size. The other quantities are unchecked. No measured shift was compared for Te. No measured shift was compared for Zr.", "limits": "There is no silicon channel, gate metal or fixed charge, and the layer was put at the interface by hand. The potentials have no explicit long-range electrostatics. PET-MAD's energies favour large dipoles more than r²SCAN's do, so it probably exaggerates differences between layers. The slab's free faces can set its gap. The melt's height is fixed by an assumed volume for each oxide, which the added thickness mostly repeats.", "note": "This is one small glass. Its step scatters from glass to glass by 0.6 to 1.2 V, depending on the layer, so only the mean of many is a prediction. A state's shares are as the DFT code divides it among the atoms, and another division would give other shares.", "zero_of_the_shifts": "The blank only adds HfO₂ to HfO₂, which should shift nothing, yet its vacuum step lies 0.26 ± 0.05 V from that of the stack with no layer, for an unknown cause. So the zero of these shifts is unsure by about that much, and those from the blank were mostly more negative than the measured ones.", "threshold_shift_of_all_cells_V": {"mean": -0.697, "standard_error": 0.067, "cells": 126, "mean_from_the_stack_with_no_layer": -0.439}, "r2SCAN": {"vacuum_step_hafnia_less_silica_eV": -1.587, "slab_gap_eV": 3.314, "highest_filled_state_shares": {"O": 0.75, "Si": 0.0, "Hf": 0.02, "Zr": 0.01, "Te": 0.22}, "lowest_empty_state_shares": {"O": 0.42, "Si": 0.0, "Hf": 0.04, "Zr": 0.04, "Te": 0.51}, "threshold_shift_V": 0.297, "largest_force_left_eV_per_angstrom": 0.255, "dopants": {"Te": {"effective_coordination_number": 3.16, "oxygen_bond_angstrom": 1.905, "share_of_its_oxygens_on_Si": 0.06, "share_of_its_oxygens_on_Hf": 0.72}, "Zr": {"effective_coordination_number": 6.15, "oxygen_bond_angstrom": 2.09, "share_of_its_oxygens_on_Si": 0.15, "share_of_its_oxygens_on_Hf": 0.69}}, "Si_O_Si_bridges": 46, "oxygens_on_one_Si": 4, "O_O_bonds": 0}, "structure_from_the_learned_potentials": {"cell_angstrom": [10.5, 10.5, 30.0], "elements": "O Si O Si O O O Si Si Si Si O O O O O O O Si O O O O O O O O Si Si O O O Si Si Si Si O O O O O Si O Si Si O O Si O O O Si Si Si O O Si O O O O O O O O O O Si Si O O Si O O O Hf Hf O O O O Hf Hf O O Hf O O O Hf Hf O Hf O O O O O O Hf Hf Hf O Hf Hf O O O O O O O O O Hf Hf Hf O O O O Hf Hf O O O Hf O O Hf O Hf Hf O Hf O O O O Hf O O O O O Zr O Te O O Te O Te O O O O Te Te Te O O O O O O O Zr", "tags": "000111001000100001110011001000101100001100001110000111111100111110111110122111221122221221111121112222111211111111122221222222111121212122122222111111111111111111111111", "positions_angstrom": [[5.39, 8.342, 5.842], [2.246, 3.444, 5.926], [2.34, 6.485, 7.91], [2.34, 9.008, 11.491], [9.074, 5.199, 10.7], [5.817, 9.569, 12.628], [1.194, 2.421, 5.208], [0.856, 8.887, 6.424], [7.76, 4.42, 10.139], [4.861, 2.137, 6.54], [2.404, 6.354, 6.281], [0.125, 1.775, 7.533], [9.486, 9.685, 10.535], [1.341, 10.381, 5.987], [5.27, 7.155, 8.158], [6.27, 3.005, 6.552], [5.158, 4.375, 8.401], [3.193, 3.791, 9.831], [1.761, 1.398, 11.224], [5.657, 6.94, 12.447], [3.773, 2.955, 5.633], [7.704, 4.504, 8.436], [9.168, 10.008, 13.218], [3.946, 4.925, 12.014], [3.962, 6.274, 5.912], [1.108, 8.76, 8.022], [2.375, 8.107, 10.151], [6.443, 4.4, 7.405], [5.823, 9.786, 6.456], [7.312, 9.922, 5.867], [7.181, 0.371, 10.106], [1.628, 7.661, 5.686], [5.511, 5.325, 12.378], [6.805, 1.765, 10.813], [0.986, 2.712, 8.513], [5.941, 8.342, 9.013], [6.418, 5.698, 6.413], [5.719, 9.681, 8.084], [2.705, 0.076, 11.244], [0.876, 8.954, 12.198], [4.353, 1.982, 8.092], [0.433, 1.247, 6.03], [5.031, 0.62, 5.982], [8.786, 10.09, 6.419], [10.15, 10.038, 11.975], [5.115, 8.463, 10.38], [3.477, 8.394, 12.453], [1.553, 7.498, 8.923], [9.752, 8.802, 6.156], [9.444, 0.815, 5.568], [1.853, 4.984, 5.591], [2.729, 4.13, 11.334], [0.105, 5.173, 10.167], [5.039, 8.329, 11.987], [0.343, 1.012, 11.891], [2.39, 2.681, 12.013], [5.972, 0.475, 13.374], [5.381, 2.401, 10.356], [0.121, 3.906, 9.16], [8.699, 10.322, 8.035], [7.532, 8.35, 9.347], [6.497, 4.904, 11.096], [1.488, 4.648, 16.789], [0.319, 6.62, 9.488], [1.543, 1.743, 9.666], [2.088, 3.343, 7.525], [1.318, 4.97, 11.272], [8.258, 9.821, 9.501], [4.514, 3.132, 9.2], [7.954, 2.836, 10.448], [6.713, 1.532, 12.406], [5.295, 6.881, 6.556], [8.881, 5.962, 18.874], [7.815, 0.563, 24.788], [7.487, 9.313, 22.974], [4.976, 5.621, 20.666], [7.689, 0.725, 18.936], [0.974, 7.429, 21.122], [10.256, 0.568, 24.737], [4.958, 9.319, 22.778], [1.036, 5.738, 19.105], [2.697, 4.554, 18.545], [1.124, 4.063, 23.263], [2.564, 4.062, 24.79], [5.005, 7.568, 24.736], [8.961, 5.813, 24.363], [9.504, 1.864, 18.402], [7.815, 4.063, 24.792], [2.238, 2.313, 22.975], [10.355, 2.395, 20.519], [5.899, 9.242, 17.028], [0.748, 6.601, 14.891], [5.134, 5.72, 15.708], [6.238, 0.583, 21.141], [2.565, 0.562, 24.789], [5.761, 4.849, 13.893], [7.932, 9.363, 19.699], [0.941, 0.63, 21.09], [7.487, 2.314, 22.976], [3.709, 5.812, 24.364], [3.71, 9.312, 24.363], [6.374, 4.064, 23.264], [0.776, 4.099, 21.209], [10.18, 5.775, 20.622], [9.714, 9.402, 20.765], [2.237, 9.313, 22.975], [8.898, 3.927, 20.276], [5.956, 7.512, 21.073], [7.709, 10.411, 17.08], [10.235, 8.818, 15.978], [9.904, 1.114, 15.625], [3.459, 6.295, 19.523], [6.126, 4.067, 21.268], [8.92, 7.46, 20.913], [5.21, 2.328, 20.65], [1.124, 0.563, 23.264], [8.961, 2.314, 24.365], [10.256, 4.068, 24.733], [10.21, 2.32, 22.779], [5.19, 7.638, 16.015], [7.816, 7.563, 24.789], [1.125, 7.563, 23.261], [8.96, 9.313, 24.364], [2.565, 7.562, 24.787], [10.209, 9.322, 22.778], [10.208, 5.822, 22.778], [5.075, 9.556, 20.293], [1.499, 2.509, 19.133], [8.973, 0.844, 20.636], [1.876, 7.628, 19.286], [2.237, 5.812, 22.975], [2.055, 0.391, 19.432], [6.374, 7.563, 23.263], [3.277, 5.773, 14.782], [6.374, 0.562, 23.263], [2.596, 2.247, 15.565], [7.488, 5.812, 22.977], [10.256, 7.568, 24.734], [3.773, 0.962, 20.294], [3.71, 2.312, 24.365], [4.96, 2.319, 22.781], [5.005, 4.067, 24.736], [5.006, 0.565, 24.735], [4.958, 5.822, 22.78], [7.683, 7.865, 17.462], [7.434, 7.402, 19.462], [1.997, 7.727, 17.248], [4.347, 1.656, 15.662], [0.551, 9.273, 19.296], [7.881, 8.078, 14.905], [8.508, 6.81, 16.127], [6.712, 2.587, 19.19], [7.834, 4.219, 18.671], [7.135, 5.49, 16.249], [6.785, 0.272, 14.741], [4.184, 4.746, 17.215], [3.93, 3.837, 20.016], [0.435, 1.94, 16.974], [1.476, 8.301, 15.566], [1.68, 4.872, 14.958], [5.709, 0.159, 18.672], [3.156, 9.128, 19.773], [4.281, 10.386, 16.333], [5.567, 8.246, 18.758], [1.462, 0.433, 17.461], [6.423, 5.466, 19.194], [4.512, 1.113, 13.813], [8.67, 10.075, 15.149]]}, "structure_after_r2SCAN": {"cell_angstrom": [10.5, 10.5, 30.0], "elements": "O Si O Si O O O Si Si Si Si O O O O O O O Si O O O O O O O O Si Si O O O Si Si Si Si O O O O O Si O Si Si O O Si O O O Si Si Si O O Si O O O O O O O O O O Si Si O O Si O O O Hf Hf O O O O Hf Hf O O Hf O O O Hf Hf O Hf O O O O O O Hf Hf Hf O Hf Hf O O O O O O O O O Hf Hf Hf O O O O Hf Hf O O O Hf O O Hf O Hf Hf O Hf O O O O Hf O O O O O Zr O Te O O Te O Te O O O O Te Te Te O O O O O O O Zr", "tags": "000111001000100001110011001000101100001100001110000111111100111110111110122111221122221221111121112222111211111111122221222222111121212122122222111111111111111111111111", "positions_angstrom": [[5.39, 8.342, 5.842], [2.246, 3.444, 5.926], [2.34, 6.485, 7.91], [2.435, 8.97, 11.452], [9.092, 5.176, 10.71], [5.995, 9.472, 12.672], [1.194, 2.421, 5.208], [0.856, 8.887, 6.424], [7.788, 4.397, 10.119], [4.861, 2.137, 6.54], [2.404, 6.354, 6.281], [0.125, 1.775, 7.533], [9.556, 9.597, 10.476], [1.341, 10.381, 5.987], [5.27, 7.155, 8.158], [6.27, 3.005, 6.552], [5.158, 4.375, 8.401], [3.201, 3.703, 9.848], [1.717, 1.342, 11.245], [5.684, 6.861, 12.467], [3.773, 2.955, 5.633], [7.704, 4.504, 8.436], [9.198, 9.569, 13.146], [3.968, 4.884, 11.974], [3.962, 6.274, 5.912], [1.108, 8.76, 8.022], [2.466, 8.079, 10.104], [6.443, 4.4, 7.405], [5.823, 9.786, 6.456], [7.312, 9.922, 5.867], [7.238, 0.327, 10.128], [1.628, 7.661, 5.686], [5.543, 5.247, 12.32], [6.854, 1.734, 10.799], [0.986, 2.712, 8.513], [5.941, 8.342, 9.013], [6.418, 5.698, 6.413], [5.719, 9.681, 8.084], [2.715, 0.059, 11.214], [0.971, 8.816, 12.129], [4.353, 1.982, 8.092], [0.433, 1.247, 6.03], [5.031, 0.62, 5.982], [8.786, 10.09, 6.419], [10.204, 9.841, 11.949], [5.183, 8.454, 10.415], [3.574, 8.412, 12.448], [1.553, 7.498, 8.923], [9.752, 8.802, 6.156], [9.444, 0.815, 5.568], [1.853, 4.984, 5.591], [2.735, 4.08, 11.34], [0.122, 5.165, 10.175], [5.141, 8.287, 12.018], [0.343, 0.858, 11.967], [2.342, 2.64, 12.04], [6.212, 0.387, 13.404], [5.435, 2.372, 10.334], [0.121, 3.906, 9.16], [8.699, 10.322, 8.035], [7.542, 8.323, 9.31], [6.507, 4.887, 11.019], [1.63, 3.782, 16.883], [0.332, 6.624, 9.517], [1.462, 1.738, 9.706], [2.088, 3.343, 7.525], [1.335, 4.933, 11.266], [8.293, 9.775, 9.49], [4.545, 3.114, 9.205], [7.994, 2.815, 10.435], [6.759, 1.504, 12.389], [5.295, 6.881, 6.556], [9.151, 4.989, 18.883], [8.1, -0.398, 24.787], [7.772, 8.352, 22.974], [5.244, 4.67, 20.655], [7.934, -0.209, 18.96], [1.253, 6.47, 21.125], [10.541, -0.393, 24.736], [5.243, 8.358, 22.778], [1.29, 4.793, 19.14], [2.932, 3.602, 18.569], [1.41, 3.102, 23.263], [2.849, 3.1, 24.789], [5.29, 6.606, 24.736], [9.246, 4.852, 24.363], [9.771, 0.897, 18.444], [8.1, 3.102, 24.791], [2.523, 1.352, 22.975], [10.616, 1.427, 20.538], [6.143, 8.297, 17.015], [0.846, 5.66, 14.93], [5.152, 4.934, 15.699], [6.531, -0.373, 21.112], [2.85, -0.399, 24.789], [5.886, 4.632, 13.757], [8.244, 8.411, 19.634], [1.221, -0.327, 21.104], [7.772, 1.353, 22.976], [3.994, 4.851, 24.364], [3.995, 8.35, 24.363], [6.66, 3.103, 23.264], [1.038, 3.134, 21.208], [10.443, 4.816, 20.63], [9.972, 8.456, 20.777], [2.522, 8.352, 22.974], [9.159, 2.956, 20.252], [6.252, 6.54, 21.066], [7.892, 9.616, 17.047], [10.2, 7.926, 15.683], [10.22, 0.244, 15.656], [3.706, 5.338, 19.536], [6.394, 3.11, 21.272], [9.185, 6.511, 20.916], [5.472, 1.375, 20.651], [1.409, -0.398, 23.263], [9.246, 1.352, 24.364], [10.541, 3.107, 24.733], [10.495, 1.359, 22.779], [5.075, 6.783, 16.161], [8.101, 6.602, 24.788], [1.41, 6.602, 23.261], [9.245, 8.352, 24.363], [2.85, 6.6, 24.787], [10.494, 8.361, 22.777], [10.494, 4.861, 22.778], [5.345, 8.58, 20.294], [1.768, 1.522, 19.15], [9.231, -0.113, 20.675], [2.116, 6.674, 19.276], [2.522, 4.85, 22.974], [2.328, -0.59, 19.45], [6.66, 6.602, 23.263], [3.332, 4.677, 14.739], [6.659, -0.399, 23.262], [2.926, 1.412, 15.988], [7.773, 4.851, 22.977], [10.541, 6.607, 24.734], [4.048, -0.027, 20.328], [3.995, 1.351, 24.365], [5.245, 1.358, 22.78], [5.29, 3.106, 24.736], [5.291, -0.397, 24.735], [5.244, 4.86, 22.779], [8.014, 6.932, 17.415], [7.737, 6.449, 19.426], [1.918, 6.838, 17.242], [4.715, 0.946, 15.946], [0.822, 8.329, 19.343], [7.487, 7.698, 15.107], [8.388, 6.143, 15.758], [6.976, 1.658, 19.18], [8.103, 3.282, 18.659], [7.159, 4.756, 16.171], [7.165, 0.221, 14.681], [4.358, 3.851, 17.225], [4.218, 2.874, 19.996], [0.733, 1.011, 17.053], [1.482, 7.402, 15.545], [1.701, 3.906, 15.05], [5.95, -0.807, 18.67], [3.446, 8.155, 19.685], [4.726, 9.577, 16.186], [5.895, 7.285, 18.767], [1.673, -0.558, 17.486], [6.694, 4.509, 19.185], [4.774, 0.913, 14.028], [8.736, 9.537, 15.104]]}, "run_times": ["melt and quench of 2 cells with the learned potential PET-MAD, 64 runs (168 atoms): 2,189 to 7,628 s each on 4 vCPUs (AMD EPYC, Intel Xeon).", "r²SCAN relaxation, 128 runs (168 atoms): 124 to 956 s each on 16 vCPUs (AMD EPYC, Intel Xeon).", "HSE06 single point, 3 runs (168 atoms): 392 to 545 s each on 16 vCPUs (AMD EPYC)."]}